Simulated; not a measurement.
{"step": "Ir(MeCp)(cod)* + O* → Ir(cyclo[CCH2CH2CHCHCH2CH2CH])(MeCp)* + OH*", "abbreviations": {"MeCp": "methylcyclopentadienyl, C6H7", "cod": "1,5-cyclooctadiene, C8H12"}, "face": "Ir(111)", "about": "Part of a network of reactions for the thermal atomic layer deposition of Ir on itself. The slab was cut from the crystal at rev-vdW-DF2's lattice (a = 3.859 Å), and is 11.1 Å thick, with its lowest 67% of atoms held. In rev-vdW-DF2's tests of this slab with Cl, CO and an adatom, a finer k-mesh than the energies' moved an energy of adsorption by up to 0.02 eV (1.0%), a wider cell (where the site was the same) by 0.05 eV (2.3%), and more held layers by 0.06 eV (2.9%), where the percentages are of those energies' mean size.", "method": "Plane-wave PAW DFT in our DFT code. rev-vdW-DF2 made the structures and vibrations, from starts that learned potentials proposed, and r²SCAN+rVV10, optB88-vdW and RPBE are single points on those structures. optB88-vdW is close kin to rev-vdW-DF2, so their agreement shows little, and RPBE has no dispersion, so it binds large fragments too weakly. A star marks what is adsorbed. Each fragment is alone in its cell on a clean face, where a film that grows is crowded and rough. Energies are electronic, with no zero-point energy unless they say so. The slab is Ir150, with its lowest 100 atoms held, in a cell of 1.61 nm² by 30 Å, with a dipole correction. Its k-mesh is 2×2 shifted for structures and 3×3 shifted for energies, which are extrapolated from a Gaussian smearing of 0.2 eV. Each energy had a search for lower electronic states. rev-vdW-DF2's also tested for a magnet, and the other methods have spin only where it found one. Wavenumbers are with the slab held still, so by the reduced mass the stretch of a bond to one of its atoms is too low, by up to about half where that atom is much the lighter. Reactants and products are each at their lowest found, and apart, from runs that aren't among those timed here. For a metal complex that any cycle doses, a whole silane, H2, O2, O3 and N2O, that is only among the forms in which it lands from the gas. Atoms count as bonded within 1.22 times the sum of their covalent radii plus 0.1 Å, and hollows of different stacking aren't told apart.", "search": "The learned potential PET-MAD began 18 scans and 40 guesses with the bonds half made, and refined the lowest, which it also tried at 24 other places. Another learned potential climbed from 32 copies of the lowest tops. DFT tried 2 of the lowest paths, and a lower one may exist. Moves between sites and conformers are taken to be faster than the step. One calculator jumped between all these structures, which is the likely cause of any warning on its trajectory's energy.", "known_errors": ["Against 15 barriers of small molecules on Ru, Rh, Ir and NiAl, derived from measurements (three are those of functionals that match molecular beams, one of them RPBE), the mean absolute error was 0.41 eV (46% of the mean size) in rev-vdW-DF2, 0.50 (55%) in r²SCAN+rVV10, 0.35 (39%) in optB88-vdW and 0.16 (18%) in RPBE. On average rev-vdW-DF2 put the 7 from the gas 0.56 eV (77%) too low, the 5 splittings on the surface 0.29 eV (31%) too low and the 3 recombinations 0.28 eV (22%) too high. In rev-vdW-DF2, 29 differences between them of over 0.2 eV (0.87 on average) were 58% off, and 86% had the right sign. So rev-vdW-DF2 missed our pass mark (0.2 eV and 25%, with differences under 50% off and 85% right in sign). RPBE met it. Trends between faces are barely tested. No measured case had a halogen, a precursor or a large ligand, or was on Mo or a silicide.", "In all 26 whole reactions that were checked against tabulated enthalpies (of metal halides, carbonyls and RuO₄), all four methods put the way from the gaseous precursor to the film too far uphill, by a mean 1.6 to 1.9 eV a molecule (47% to 57% of the mean size). Their spread doesn't show this error, and how it's shared among the steps is unknown.", "A random 162 steps were searched again on PET-MAD alone, about three times as hard and from another seed. In rev-vdW-DF2 its top was over 0.1 eV lower (about 14% of a typical barrier) in 24, and that much higher in 11. Only 10 of the lower ones were converged saddles that lead to the products, and those were at most 0.5 eV lower.", "As a test of the program alone, VASP made r²SCAN+rVV10 single points on the same structures for 1099 steps of smaller fragments without spin. Its barriers differed from our DFT code's by a mean 0.004 eV (0.6% of their mean size), and by at most 0.03."], "outcome": "The top is a saddle that was converged on DFT's forces, with a negative curvature along its mode. DFT relaxations from its two sides gave the structures before and after it. Those could stop at 0.05 eV/Å, so either may be a shelf and no true minimum.", "top_above_the_reactants_eV": {"r²SCAN+rVV10": 1.12, "optB88-vdW": 1.07, "RPBE": 1.4}, "reaction_energy_eV": {"rev-vdW-DF2": -2.38, "r²SCAN+rVV10": -2.71, "optB88-vdW": -2.23, "RPBE": -0.98, "range": "1.73 eV, 83% of their mean size (0.48 eV without RPBE)", "signs": "agree"}, "rates": {"about": "By transition-state theory, at kT/h over the highest in free energy of the top and the two sides, with no tunnelling, diffusion or count of equivalent paths. Where two fragments meet, a constant is per site, and is to be multiplied by both coverages. The adsorbate's atoms vibrate harmonically on a rigid slab, with imaginary modes and those under 50 cm⁻¹ raised to that, which understates the entropy of what is loosely bound.", "°C": [200, 300, 400], "forward": {"rev-vdW-DF2_zero_point_change_to_the_top_eV": -0.11, "rev-vdW-DF2_prefactor_over_the_top_at_300_°C_per_s": "9.4e+12", "log10_rate_constant_per_s": {"rev-vdW-DF2": [2.5, 4.4, 5.7], "r²SCAN+rVV10": [2.1, 4.1, 5.5], "optB88-vdW": [2.7, 4.5, 5.8], "RPBE": [-0.8, 1.6, 3.4], "range": [3.5, 2.9, 2.4], "range_without_RPBE": [0.6, 0.4, 0.3]}}, "backward": {"rev-vdW-DF2_zero_point_change_to_the_top_eV": -0.14, "rev-vdW-DF2_prefactor_over_the_top_at_300_°C_per_s": "3.7e+14", "log10_rate_constant_per_s": {"rev-vdW-DF2": [-21.0, -14.7, -10.3], "r²SCAN+rVV10": [-24.8, -17.9, -13.0], "optB88-vdW": [-19.2, -13.2, -9.0], "RPBE": [-9.4, -5.1, -2.1], "range": [15.4, 12.8, 10.9], "range_without_RPBE": [5.6, 4.7, 4.0]}}}, "in_rev-vdW-DF2": {"apart": {"Ir(MeCp)(cod)*": "C to 1 Ir", "O*": "O to 3 Ir", "Ir(cyclo[CCH2CH2CHCHCH2CH2CH])(MeCp)*": "Ir to 4 Ir; C to 1 Ir (×5)", "OH*": "O to 2 Ir"}, "along_the_path": {"before": {"eV_against_the_top_on_the_structures_mesh": -0.84, "parting_C25–H26_Å": 1.11, "forming_H26–O35_Å": 2.83, "bonded": "O to 3 Ir"}, "top": {"eV_against_the_top_on_the_structures_mesh": 0.0, "parting_C25–H26_Å": 1.38, "forming_H26–O35_Å": 1.32, "bonded": "C to 1 Ir; O to 2 Ir"}, "after": {"eV_against_the_top_on_the_structures_mesh": -0.75, "parting_C25–H26_Å": 2.18, "forming_H26–O35_Å": 0.99, "bonded": "H to 1 Ir; C to 1 Ir; O to 2 Ir"}}, "at_the_top": {"bonds_to_the_slab_Å": {"C25–Ir(s)": [2.23], "O35–Ir(s)": [2.03, 2.09]}, "own_bonds_Å": {"Ir1–C6": 2.24, "C2–C6": 1.49, "Ir1–C7": 2.24, "C6–C7": 1.43, "Ir1–C9": 2.32, "C7–C9": 1.45, "Ir1–C11": 2.3, "C9–C11": 1.41, "Ir1–C13": 2.2, "C6–C13": 1.44, "C11–C13": 1.44, "Ir1–C15": 2.14, "Ir1–C17": 2.15, "C15–C17": 1.43, "C17–C19": 1.52, "C19–C22": 1.54, "Ir1–C25": 2.33, "C22–C25": 1.53, "C25–H26": 1.38, "Ir1–C27": 2.08, "C25–C27": 1.47, "C27–C29": 1.53, "C15–C32": 1.51, "C29–C32": 1.53}, "bader_charge_e": -0.33, "bader_charges_e": {"Ir1": 0.58, "C2": 0.04, "C6": -0.05, "C7": -0.12, "C9": -0.06, "C11": -0.09, "C13": -0.11, "C15": -0.07, "C17": -0.09, "C19": 0.05, "C22": 0.04, "C25": -0.34, "C27": -0.11, "C29": 0.04, "C32": 0.06, "O35": -0.86}, "work_function_eV": {"clean": 5.75, "with_it": 4.24}, "d_band_centre_of_the_bonded_atoms_when_clean_eV": -2.13, "largest_move_of_a_slab_atom_Å": 0.14, "wavenumbers_cm-1": "1343i 24 30 38 43 70 88 107 124 154 166 181 191 204 234 271 273 296 302 309 338 356 358 382 426 455 491 525 552 561 579 611 627 685 701 777 789 800 814 829 835 840 874 879 895 900 912 922 923 959 961 970 999 1003 1007 1013 1028 1047 1061 1080 1138 1144 1167 1178 1199 1206 1216 1218 1252 1273 1279 1299 1307 1313 1324 1345 1358 1360 1365 1385 1414 1426 1430 1432 1439 1453 1463 2525 2661 2896 2904 2935 2936 2939 2952 2973 2981 2986 3013 3015 3031 3081 3126 3145 3159"}}, "notes": ["Ir(MeCp)(cod)* is taken as it lands from the gas, with no full bond from its Ir to the slab. A form with one may be much lower, and may be the one in which it lands on another face.", "Whatever has over nine atoms other than H is in a wider cell than the rest. Each energy is taken against its own cell's clean slab."], "doubts": ["Some of these results are doubtful; see the notes after them."], "notes_on_the_results": {"doubts": ["Ir(cyclo[CCH2CH2CHCHCH2CH2CH])(MeCp)* has a ring that lies on the slab, and holds its Ir by only one carbon, so it's well on the way to splitting."]}, "run_times": ["a search for a fragment's poses with the learned potential PET-MAD (184 atoms): 1,918 s on 16 vCPUs (AMD EPYC).", "a search for a step's saddles with the learned potential PET-MAD (185 atoms): 5,228 s on 16 vCPUs (AMD EPYC).", "rev-vdW-DF2 search for a saddle and its ends in our DFT code, with the learned potential PET-MAD choosing the steps (185 atoms): 24,309 s on 16 vCPUs (AMD EPYC).", "rev-vdW-DF2 relaxation of a slab in our DFT code (150 atoms): 177 s on 16 vCPUs (AMD EPYC).", "a run of our DFT code that needed more memory, 2 runs (150 to 185 atoms): 260 to 270 s each on 16 vCPUs (AMD EPYC).", "rev-vdW-DF2 single point on a slab in our DFT code, with a search for lower electronic states, 2 runs (150 to 185 atoms): 962 to 1,056 s each on 32 vCPUs (AMD EPYC).", "r²SCAN+rVV10 single point on a slab in our DFT code, with a search for lower electronic states, 2 runs (150 to 185 atoms): 475 to 830 s each on 16 vCPUs (AMD EPYC).", "optB88-vdW single point on a slab in our DFT code, with a search for lower electronic states, 2 runs (150 to 185 atoms): 189 to 880 s each on 16 vCPUs (AMD EPYC, Intel Xeon).", "RPBE single point on a slab in our DFT code, with a search for lower electronic states, 2 runs (150 to 185 atoms): 123 to 243 s each on 16 vCPUs (AMD EPYC, Intel Xeon).", "rev-vdW-DF2 single point on a slab in our DFT code, with a search for lower electronic states (150 atoms): 111 s on 16 vCPUs (AMD EPYC).", "searches for saddles and their ends with a learned potential, and not DFT (185 atoms): 26 s on one shared H100.", "rev-vdW-DF2 force constants of an adsorbate by finite differences in our DFT code, 6 runs (185 atoms): 1,686 to 2,630 s each on 16 vCPUs (AMD EPYC, Intel Xeon)."]}